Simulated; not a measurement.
{"formula": "SrB2O4", "space_group": "Pbcn", "property": "shifts of the vibrations at Γ with pressure", "method": {"name": "harmonic modes at Γ, from force constants by perturbation theory in r²SCAN, in cells with 2% less and more volume, with the shape and atoms relaxed", "program": "The DFT code, with our own scripts for the modes and their slopes", "known_error": "In our tests on 14 insulators without moments, half of 62 measured slopes, all under 10 cm⁻¹ per GPa, were met within 0.4, and nine in ten within 1.1."}, "notes": ["A Grüneisen parameter is −d ln ν/d ln V, and a slope is that times the frequency over the bulk modulus, both at zero pressure and 0 K.", "In our tests, two codes' Grüneisen parameters differed by up to 0.15 for lines above 170 cm⁻¹, and mostly by up to 0.4 for those from 90 to 150, and none under 90 was compared. For a line near 90 cm⁻¹ that pressure softens fast, they were −5.9 and −4.4.", "Polar modes are taken at their transverse frequencies.", "The remaining notes are on the crystal's structure and ground state.", "A real form can lie above another if it is made at high pressure or temperature. DFT can also misrank two forms, as r²SCAN puts rutile above anatase, and hcp Co above bcc.", "The gap in r²SCAN is typically 20 to 30% too narrow, by our tests."], "values": {"highest_mode_slope_cm-1_per_GPa": 7.7, "highest_mode_gruneisen_parameter": 0.3, "least_gruneisen_parameter_of_modes_from_50_cm-1": -1.2, "modes": [{"frequency_cm-1": 52, "symmetry": "B3u", "allowed_in": "infrared", "gruneisen_parameter": -0.3, "slope_cm-1_per_GPa": -0.3, "kinetic_energy_and_motion": "Sr 72%, O 26%"}, {"frequency_cm-1": 73, "symmetry": "B3g", "allowed_in": "Raman", "gruneisen_parameter": 2.3, "slope_cm-1_per_GPa": 2.8, "kinetic_energy_and_motion": "O 69%, B 20%"}, {"frequency_cm-1": 79, "symmetry": "Ag", "allowed_in": "Raman", "gruneisen_parameter": -0.3, "slope_cm-1_per_GPa": -0.4, "kinetic_energy_and_motion": "O 49%, Sr 34%, B 17%"}, {"frequency_cm-1": 83, "symmetry": "B1g", "allowed_in": "Raman", "gruneisen_parameter": -1.2, "slope_cm-1_per_GPa": -1.7, "kinetic_energy_and_motion": "Sr 60%, O 31%"}, {"frequency_cm-1": 86, "symmetry": "B2u", "allowed_in": "infrared", "gruneisen_parameter": 2.3, "slope_cm-1_per_GPa": 3.2, "kinetic_energy_and_motion": "O 77%, B 22%"}, {"frequency_cm-1": 99, "symmetry": "Ag", "allowed_in": "Raman", "gruneisen_parameter": 0.0, "slope_cm-1_per_GPa": 0.0, "kinetic_energy_and_motion": "O 64%, B 18%, Sr 18%"}, {"frequency_cm-1": 102, "symmetry": "Au", "allowed_in": "neither Raman nor infrared", "gruneisen_parameter": 1.5, "slope_cm-1_per_GPa": 2.5, "kinetic_energy_and_motion": "Sr 95%"}, {"frequency_cm-1": 102, "symmetry": "B1u", "allowed_in": "infrared", "gruneisen_parameter": 0.6, "slope_cm-1_per_GPa": 1.1, "kinetic_energy_and_motion": "O 71%, B 16%"}, {"frequency_cm-1": 121, "symmetry": "B3g", "allowed_in": "Raman", "gruneisen_parameter": 0.6, "slope_cm-1_per_GPa": 1.2, "kinetic_energy_and_motion": "Sr 49%, O 40%"}, {"frequency_cm-1": 125, "symmetry": "B2g", "allowed_in": "Raman", "gruneisen_parameter": 2.0, "slope_cm-1_per_GPa": 4.1, "kinetic_energy_and_motion": "Sr 98%"}, {"frequency_cm-1": 129, "symmetry": "B1u", "allowed_in": "infrared", "gruneisen_parameter": 1.9, "slope_cm-1_per_GPa": 4.1, "kinetic_energy_and_motion": "O 63%, B 20%, Sr 18%"}, {"frequency_cm-1": 141, "symmetry": "B3g", "allowed_in": "Raman", "gruneisen_parameter": 1.1, "slope_cm-1_per_GPa": 2.5, "kinetic_energy_and_motion": "O 53%, Sr 31%, B 16%"}, {"frequency_cm-1": 145, "symmetry": "Au", "allowed_in": "neither Raman nor infrared", "gruneisen_parameter": 0.2, "slope_cm-1_per_GPa": 0.4, "kinetic_energy_and_motion": "O 89%"}, {"frequency_cm-1": 154, "symmetry": "B1g", "allowed_in": "Raman", "gruneisen_parameter": -0.6, "slope_cm-1_per_GPa": -1.6, "kinetic_energy_and_motion": "O 87%"}, {"frequency_cm-1": 156, "symmetry": "B2u", "allowed_in": "infrared", "gruneisen_parameter": 2.0, "slope_cm-1_per_GPa": 5.2, "kinetic_energy_and_motion": "Sr 47%, O 39%"}, {"frequency_cm-1": 159, "symmetry": "Ag", "allowed_in": "Raman", "gruneisen_parameter": 2.5, "slope_cm-1_per_GPa": 6.6, "kinetic_energy_and_motion": "Sr 46%, O 40%"}, {"frequency_cm-1": 161, "symmetry": "B2g", "allowed_in": "Raman", "gruneisen_parameter": -0.1, "slope_cm-1_per_GPa": -0.2, "kinetic_energy_and_motion": "O 98%"}, {"frequency_cm-1": 163, "symmetry": "B3u", "allowed_in": "infrared", "gruneisen_parameter": 0.0, "slope_cm-1_per_GPa": 0.1, "kinetic_energy_and_motion": "O 94%"}, {"frequency_cm-1": 164, "symmetry": "B1g", "allowed_in": "Raman", "gruneisen_parameter": 1.1, "slope_cm-1_per_GPa": 2.9, "kinetic_energy_and_motion": "Sr 76%, O 18%"}, {"frequency_cm-1": 185, "symmetry": "Au", "allowed_in": "neither Raman nor infrared", "gruneisen_parameter": 1.36, "slope_cm-1_per_GPa": 4.1, "kinetic_energy_and_motion": "O 85%"}, {"frequency_cm-1": 185, "symmetry": "B1u", "allowed_in": "infrared", "gruneisen_parameter": 1.24, "slope_cm-1_per_GPa": 3.8, "kinetic_energy_and_motion": "Sr 91%"}, {"frequency_cm-1": 190, "symmetry": "B3g", "allowed_in": "Raman", "gruneisen_parameter": 1.34, "slope_cm-1_per_GPa": 4.1, "kinetic_energy_and_motion": "Sr 97%"}, {"frequency_cm-1": 199, "symmetry": "B3u", "allowed_in": "infrared", "gruneisen_parameter": 1.35, "slope_cm-1_per_GPa": 4.4, "kinetic_energy_and_motion": "O 53%, Sr 39%"}, {"frequency_cm-1": 200, "symmetry": "B1g", "allowed_in": "Raman", "gruneisen_parameter": 1.55, "slope_cm-1_per_GPa": 5.0, "kinetic_energy_and_motion": "O 52%, Sr 40%"}, {"frequency_cm-1": 201, "symmetry": "B2g", "allowed_in": "Raman", "gruneisen_parameter": 1.37, "slope_cm-1_per_GPa": 4.5, "kinetic_energy_and_motion": "O 75%, B 25%"}, {"frequency_cm-1": 209, "symmetry": "B3g", "allowed_in": "Raman", "gruneisen_parameter": 2.1, "slope_cm-1_per_GPa": 7.2, "kinetic_energy_and_motion": "O 80%"}, {"frequency_cm-1": 221, "symmetry": "B1u", "allowed_in": "infrared", "gruneisen_parameter": 1.77, "slope_cm-1_per_GPa": 6.3, "kinetic_energy_and_motion": "O 73%, Sr 22%"}, {"frequency_cm-1": 229, "symmetry": "B1g", "allowed_in": "Raman", "gruneisen_parameter": 2.36, "slope_cm-1_per_GPa": 8.8, "kinetic_energy_and_motion": "O 79%"}, {"frequency_cm-1": 235, "symmetry": "B3u", "allowed_in": "infrared", "gruneisen_parameter": 2.36, "slope_cm-1_per_GPa": 9.0, "kinetic_energy_and_motion": "O 59%, Sr 32%"}, {"frequency_cm-1": 252, "symmetry": "B2g", "allowed_in": "Raman", "gruneisen_parameter": 1.74, "slope_cm-1_per_GPa": 7.1, "kinetic_energy_and_motion": "O 89%"}, {"frequency_cm-1": 256, "symmetry": "Ag", "allowed_in": "Raman", "gruneisen_parameter": 1.71, "slope_cm-1_per_GPa": 7.1, "kinetic_energy_and_motion": "O 93%"}, {"frequency_cm-1": 291, "symmetry": "B2u", "allowed_in": "infrared", "gruneisen_parameter": 1.09, "slope_cm-1_per_GPa": 5.2, "kinetic_energy_and_motion": "O 91%"}, {"frequency_cm-1": 296, "symmetry": "Au", "allowed_in": "neither Raman nor infrared", "gruneisen_parameter": 1.3, "slope_cm-1_per_GPa": 6.3, "kinetic_energy_and_motion": "O 87%"}, {"frequency_cm-1": 311, "symmetry": "B3g", "allowed_in": "Raman", "gruneisen_parameter": 0.81, "slope_cm-1_per_GPa": 4.1, "kinetic_energy_and_motion": "O 93%"}, {"frequency_cm-1": 313, "symmetry": "B1u", "allowed_in": "infrared", "gruneisen_parameter": 0.92, "slope_cm-1_per_GPa": 4.7, "kinetic_energy_and_motion": "O 89%"}, {"frequency_cm-1": 313, "symmetry": "B2u", "allowed_in": "infrared", "gruneisen_parameter": 0.99, "slope_cm-1_per_GPa": 5.0, "kinetic_energy_and_motion": "O 93%"}, {"frequency_cm-1": 315, "symmetry": "Ag", "allowed_in": "Raman", "gruneisen_parameter": 0.79, "slope_cm-1_per_GPa": 4.0, "kinetic_energy_and_motion": "O 93%"}, {"frequency_cm-1": 373, "symmetry": "Au", "allowed_in": "neither Raman nor infrared", "gruneisen_parameter": 0.49, "slope_cm-1_per_GPa": 3.0, "kinetic_energy_and_motion": "O 95%"}, {"frequency_cm-1": 378, "symmetry": "B3u", "allowed_in": "infrared", "gruneisen_parameter": 0.56, "slope_cm-1_per_GPa": 3.5, "kinetic_energy_and_motion": "O 96%"}, {"frequency_cm-1": 382, "symmetry": "B2g", "allowed_in": "Raman", "gruneisen_parameter": 0.47, "slope_cm-1_per_GPa": 2.9, "kinetic_energy_and_motion": "O 96%"}, {"frequency_cm-1": 386, "symmetry": "B1g", "allowed_in": "Raman", "gruneisen_parameter": 0.44, "slope_cm-1_per_GPa": 2.8, "kinetic_energy_and_motion": "O 95%"}, {"frequency_cm-1": 633, "symmetry": "B2u", "allowed_in": "infrared", "gruneisen_parameter": 0.27, "slope_cm-1_per_GPa": 2.7, "kinetic_energy_and_motion": "O 69%, B 31%"}, {"frequency_cm-1": 635, "symmetry": "B3g", "allowed_in": "Raman", "gruneisen_parameter": 0.25, "slope_cm-1_per_GPa": 2.6, "kinetic_energy_and_motion": "O 70%, B 30%"}, {"frequency_cm-1": 636, "symmetry": "Ag", "allowed_in": "Raman", "gruneisen_parameter": 0.29, "slope_cm-1_per_GPa": 3.0, "kinetic_energy_and_motion": "O 70%, B 30%"}, {"frequency_cm-1": 638, "symmetry": "B1u", "allowed_in": "infrared", "gruneisen_parameter": 0.29, "slope_cm-1_per_GPa": 3.0, "kinetic_energy_and_motion": "O 70%, B 30%"}, {"frequency_cm-1": 669, "symmetry": "B3u", "allowed_in": "infrared", "gruneisen_parameter": -0.07, "slope_cm-1_per_GPa": -0.8, "kinetic_energy_and_motion": "B 70%, O 30%"}, {"frequency_cm-1": 671, "symmetry": "B2g", "allowed_in": "Raman", "gruneisen_parameter": -0.06, "slope_cm-1_per_GPa": -0.7, "kinetic_energy_and_motion": "B 70%, O 30%"}, {"frequency_cm-1": 672, "symmetry": "B1g", "allowed_in": "Raman", "gruneisen_parameter": 0.03, "slope_cm-1_per_GPa": 0.3, "kinetic_energy_and_motion": "B 58%, O 42%"}, {"frequency_cm-1": 674, "symmetry": "Au", "allowed_in": "neither Raman nor infrared", "gruneisen_parameter": 0.05, "slope_cm-1_per_GPa": 0.5, "kinetic_energy_and_motion": "B 56%, O 44%"}, {"frequency_cm-1": 676, "symmetry": "Ag", "allowed_in": "Raman", "gruneisen_parameter": -0.03, "slope_cm-1_per_GPa": -0.3, "kinetic_energy_and_motion": "B 58%, O 42%"}, {"frequency_cm-1": 676, "symmetry": "B1u", "allowed_in": "infrared", "gruneisen_parameter": -0.03, "slope_cm-1_per_GPa": -0.3, "kinetic_energy_and_motion": "B 58%, O 42%"}, {"frequency_cm-1": 697, "symmetry": "B2u", "allowed_in": "infrared", "gruneisen_parameter": 0.34, "slope_cm-1_per_GPa": 3.9, "kinetic_energy_and_motion": "O 72%, B 28%"}, {"frequency_cm-1": 697, "symmetry": "B3g", "allowed_in": "Raman", "gruneisen_parameter": 0.33, "slope_cm-1_per_GPa": 3.8, "kinetic_energy_and_motion": "O 72%, B 28%"}, {"frequency_cm-1": 712, "symmetry": "B1g", "allowed_in": "Raman", "gruneisen_parameter": 0.02, "slope_cm-1_per_GPa": 0.2, "kinetic_energy_and_motion": "O 58%, B 42%"}, {"frequency_cm-1": 714, "symmetry": "Au", "allowed_in": "neither Raman nor infrared", "gruneisen_parameter": 0.02, "slope_cm-1_per_GPa": 0.2, "kinetic_energy_and_motion": "O 57%, B 43%"}, {"frequency_cm-1": 715, "symmetry": "B3u", "allowed_in": "infrared", "gruneisen_parameter": 0.08, "slope_cm-1_per_GPa": 1.0, "kinetic_energy_and_motion": "O 68%, B 32%"}, {"frequency_cm-1": 716, "symmetry": "B2g", "allowed_in": "Raman", "gruneisen_parameter": 0.09, "slope_cm-1_per_GPa": 1.0, "kinetic_energy_and_motion": "O 69%, B 31%"}, {"frequency_cm-1": 724, "symmetry": "B1u", "allowed_in": "infrared", "gruneisen_parameter": 0.1, "slope_cm-1_per_GPa": 1.2, "kinetic_energy_and_motion": "O 69%, B 31%"}, {"frequency_cm-1": 724, "symmetry": "Ag", "allowed_in": "Raman", "gruneisen_parameter": 0.1, "slope_cm-1_per_GPa": 1.2, "kinetic_energy_and_motion": "O 69%, B 31%"}, {"frequency_cm-1": 759, "symmetry": "B3g", "allowed_in": "Raman", "gruneisen_parameter": -0.01, "slope_cm-1_per_GPa": -0.1, "kinetic_energy_and_motion": "B 58%, O 42%"}, {"frequency_cm-1": 761, "symmetry": "B2u", "allowed_in": "infrared", "gruneisen_parameter": 0.0, "slope_cm-1_per_GPa": 0.0, "kinetic_energy_and_motion": "B 57%, O 43%"}, {"frequency_cm-1": 1084, "symmetry": "B3u", "allowed_in": "infrared", "gruneisen_parameter": 0.21, "slope_cm-1_per_GPa": 3.7, "kinetic_energy_and_motion": "O 95%; stretches B–O"}, {"frequency_cm-1": 1085, "symmetry": "B2g", "allowed_in": "Raman", "gruneisen_parameter": 0.21, "slope_cm-1_per_GPa": 3.8, "kinetic_energy_and_motion": "O 95%; stretches B–O"}, {"frequency_cm-1": 1087, "symmetry": "Au", "allowed_in": "neither Raman nor infrared", "gruneisen_parameter": 0.22, "slope_cm-1_per_GPa": 3.9, "kinetic_energy_and_motion": "O 98%; stretches B–O"}, {"frequency_cm-1": 1088, "symmetry": "B1g", "allowed_in": "Raman", "gruneisen_parameter": 0.21, "slope_cm-1_per_GPa": 3.8, "kinetic_energy_and_motion": "O 98%; stretches B–O"}, {"frequency_cm-1": 1149, "symmetry": "B3g", "allowed_in": "Raman", "gruneisen_parameter": 0.42, "slope_cm-1_per_GPa": 7.8, "kinetic_energy_and_motion": "B 51%, O 49%; stretches B–O"}, {"frequency_cm-1": 1149, "symmetry": "B2u", "allowed_in": "infrared", "gruneisen_parameter": 0.42, "slope_cm-1_per_GPa": 7.8, "kinetic_energy_and_motion": "B 51%, O 49%; stretches B–O"}, {"frequency_cm-1": 1150, "symmetry": "Ag", "allowed_in": "Raman", "gruneisen_parameter": 0.43, "slope_cm-1_per_GPa": 8.0, "kinetic_energy_and_motion": "B 51%, O 49%; stretches B–O"}, {"frequency_cm-1": 1150, "symmetry": "B1u", "allowed_in": "infrared", "gruneisen_parameter": 0.43, "slope_cm-1_per_GPa": 8.0, "kinetic_energy_and_motion": "B 51%, O 49%; stretches B–O"}, {"frequency_cm-1": 1179, "symmetry": "B1g", "allowed_in": "Raman", "gruneisen_parameter": 0.32, "slope_cm-1_per_GPa": 6.0, "kinetic_energy_and_motion": "B 89%; stretches B–O"}, {"frequency_cm-1": 1184, "symmetry": "B3u", "allowed_in": "infrared", "gruneisen_parameter": 0.3, "slope_cm-1_per_GPa": 5.8, "kinetic_energy_and_motion": "B 86%; stretches B–O"}, {"frequency_cm-1": 1184, "symmetry": "Au", "allowed_in": "neither Raman nor infrared", "gruneisen_parameter": 0.32, "slope_cm-1_per_GPa": 6.2, "kinetic_energy_and_motion": "B 89%; stretches B–O"}, {"frequency_cm-1": 1185, "symmetry": "B2g", "allowed_in": "Raman", "gruneisen_parameter": 0.3, "slope_cm-1_per_GPa": 5.9, "kinetic_energy_and_motion": "B 86%; stretches B–O"}, {"frequency_cm-1": 1410, "symmetry": "B1g", "allowed_in": "Raman", "gruneisen_parameter": 0.2, "slope_cm-1_per_GPa": 4.6, "kinetic_energy_and_motion": "B 71%, O 29%; stretches B–O"}, {"frequency_cm-1": 1411, "symmetry": "B3u", "allowed_in": "infrared", "gruneisen_parameter": 0.29, "slope_cm-1_per_GPa": 6.6, "kinetic_energy_and_motion": "B 72%, O 28%; stretches B–O"}, {"frequency_cm-1": 1415, "symmetry": "Au", "allowed_in": "neither Raman nor infrared", "gruneisen_parameter": 0.27, "slope_cm-1_per_GPa": 6.2, "kinetic_energy_and_motion": "B 71%, O 29%; stretches B–O"}, {"frequency_cm-1": 1447, "symmetry": "B3g", "allowed_in": "Raman", "gruneisen_parameter": 0.19, "slope_cm-1_per_GPa": 4.5, "kinetic_energy_and_motion": "B 71%, O 29%; stretches B–O"}, {"frequency_cm-1": 1451, "symmetry": "B2u", "allowed_in": "infrared", "gruneisen_parameter": 0.22, "slope_cm-1_per_GPa": 5.2, "kinetic_energy_and_motion": "B 70%, O 30%; stretches B–O"}, {"frequency_cm-1": 1482, "symmetry": "B1u", "allowed_in": "infrared", "gruneisen_parameter": 0.25, "slope_cm-1_per_GPa": 6.1, "kinetic_energy_and_motion": "B 70%, O 30%; stretches B–O"}, {"frequency_cm-1": 1484, "symmetry": "Ag", "allowed_in": "Raman", "gruneisen_parameter": 0.26, "slope_cm-1_per_GPa": 6.2, "kinetic_energy_and_motion": "B 70%, O 30%; stretches B–O"}, {"frequency_cm-1": 1587, "symmetry": "B2g", "allowed_in": "Raman", "gruneisen_parameter": 0.3, "slope_cm-1_per_GPa": 7.7, "kinetic_energy_and_motion": "B 70%, O 30%; stretches B–O"}], "bulk_modulus_GPa": 61, "percent_change_of_axes_for_1_percent_of_volume": {"a": 0.04, "b": 0.14, "c": 0.83}}, "structure": {"cell": {"a": 12.033, "b": 4.343, "c": 6.583}, "sites": [["Sr", "4c", 0, 0.2382, 0.25], ["B", "8d", 0.1943, 0.3305, 0.6262], ["O", "8d", 0.091, 0.2364, 0.5944], ["O", "8d", 0.2112, 0.3503, 0.1471]], "relaxed_in": "r²SCAN", "starting_structure": "a measured one from the Crystallography Open Database"}, "ground_state": {"method": "r²SCAN", "program": "dft", "energy_above_hull_meV_per_atom": 7, "magnetic_order": "none"}, "notes_on_the_results": {"notes": ["A separate calculation of its harmonic spectrum, by frozen waves, found no imaginary mode at its own wavevectors.", "The remaining notes are on the crystal's structure and ground state.", "The crystal lies 7 meV per atom above another structure of this formula, one built by analogy with a form of SrB₂S₄, in space group P2_1/c."]}, "run_times": {"this_property": ["r²SCAN relaxation in a fixed cell, 6 runs (28 atoms, 126 k-points): from 14 s (3 steps) to 26 s (5 steps) on 16 vCPUs (AMD EPYC), summing to 1.9 min.", "r²SCAN DFPT Γ-point phonons with their ground state, 3 runs (28 atoms, 24 k-points): 39 to 42 s each on 16 vCPUs (AMD EPYC), summing to 2.0 min.", "Together these used 62 vCPU-minutes."]}}